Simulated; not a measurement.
{"material": "amorphous SiO₂/largely crystalline HfO₂ with an oxide layer of 75% Ta and 25% Ce", "family": "dipole layers between amorphous silica and largely crystalline hafnia", "design": {"dopant": "Ce", "codopant": "Ta", "share": 75}, "added_cations_1e14_per_cm2": {"Ce": 1.81, "Ta": 5.44}, "method": "Learned potentials made this structure. NEP89 quenched the two films, and PET-MAD relaxed them, and then, with every mass set to 25 u, melted the middle of the stack at 5000 K, held it at 3200 K for 4.5 ps, cooled it to 1400 K in 9 ps and then to 100 K, and relaxed it. r²SCAN at 500 eV (PAW, Γ point, dipole correction) then relaxed it for up to 12 steps, towards 0.12 eV/Å. Atoms tagged 0 stayed where the potentials put them, and those tagged 2 moved as one body. The undoped stacks' and crystalline oxides' values were calculated beforehand in the DFT code, with the same PAW files. A threshold shift is the vacuum step of a blank, which is the same stack with a layer of HfO₂, less this stack's.", "check_against_measurements": "This method missed its check: for six elements, differences between mean shifts were 0.32 V off, where 0.25 was allowed and predicting no change gives 0.44. That supports a large change's direction, and not its size. The other quantities are unchecked. No measured shift was compared for Ce.", "limits": "There is no silicon channel, gate metal or fixed charge, and the layer was put at the interface by hand. The potentials have no explicit long-range electrostatics. PET-MAD's energies favour large dipoles more than r²SCAN's do, so it probably exaggerates differences between layers. The slab's free faces can set its gap. The melt's height is fixed by an assumed volume for each oxide, which the added thickness mostly repeats.", "note": "This is one small glass. Its step scatters from glass to glass by 0.6 to 1.2 V, depending on the layer, so only the mean of many is a prediction. A state's shares are as the DFT code divides it among the atoms, and another division would give other shares.", "zero_of_the_shifts": "The blank only adds HfO₂ to HfO₂, which should shift nothing, yet its vacuum step lies 0.26 ± 0.05 V from that of the stack with no layer, for an unknown cause. So the zero of these shifts is unsure by about that much, and those from the blank were mostly more negative than the measured ones.", "threshold_shift_of_all_cells_V": {"mean": -0.377, "standard_error": 0.063, "cells": 125, "mean_from_the_stack_with_no_layer": -0.113}, "r2SCAN": {"vacuum_step_hafnia_less_silica_eV": 0.213, "slab_gap_eV": 1.34, "highest_filled_state_shares": {"O": 0.95, "Si": 0.0, "Hf": 0.05, "Ta": 0.0, "Ce": 0.01}, "lowest_empty_state_shares": {"O": 0.05, "Si": 0.0, "Hf": 0.0, "Ta": 0.0, "Ce": 0.95}, "threshold_shift_V": -1.909, "largest_force_left_eV_per_angstrom": 0.097, "dopants": {"Ce": {"effective_coordination_number": 5.34, "oxygen_bond_angstrom": 2.231, "share_of_its_oxygens_on_Si": 0.0, "share_of_its_oxygens_on_Hf": 0.83}, "Ta": {"effective_coordination_number": 5.05, "oxygen_bond_angstrom": 1.934, "share_of_its_oxygens_on_Si": 0.0, "share_of_its_oxygens_on_Hf": 0.86}}, "Si_O_Si_bridges": 48, "oxygens_on_one_Si": 0, "O_O_bonds": 0}, "structure_from_the_learned_potentials": {"cell_angstrom": [10.5, 10.5, 30.0], "elements": "O O O O O Si Si O O O O O O O Si O O Si O O O Si Si Si Si O O Si O O O Si O Si O O O O O O O Si O O O Si O Si O O Si Si O O Si O Si O O Si Si O O O Si O Si O O Si O Si O O O O Hf Hf O Hf Hf O O O O O O O O Hf O O Hf Hf O Hf O Hf Hf O O O Hf O Hf Hf O Hf O Hf O O O O Hf O Hf Hf O Hf O Hf O Hf O O O O O O O O O O O O O O O Hf Hf Hf O O Ta Ta O O Ce Ta Ta O O O O O O O Ta O Ta O O O O Ce O O O O O", "tags": "000100001100000111100001011101001111100100100110101111101101001110011110211212212211111222212122211111211222112122121222111211122212112221212112111111111111111111111111111", "positions_angstrom": [[8.595, 2.858, 5.351], [7.49, 2.323, 7.661], [4.572, 2.184, 7.945], [4.379, 6.332, 12.119], [8.938, 7.068, 8.602], [7.246, 3.088, 6.252], [4.482, 1.883, 6.356], [7.182, 4.684, 6.535], [7.815, 8.152, 18.527], [4.873, 0.053, 9.513], [0.291, 10.341, 8.015], [3.583, 8.041, 5.899], [9.866, 8.601, 6.309], [5.073, 6.066, 6.463], [10.054, 2.414, 5.953], [10.324, 6.568, 17.043], [10.494, 7.246, 11.758], [4.854, 1.667, 9.426], [3.712, 2.158, 10.465], [5.875, 2.416, 5.672], [7.478, 7.368, 6.501], [3.532, 6.531, 6.503], [8.811, 2.454, 8.583], [4.472, 7.937, 11.885], [6.568, 6.095, 7.038], [8.812, 3.748, 9.516], [2.444, 10.003, 10.568], [3.873, 2.166, 12.089], [2.935, 6.519, 8.024], [3.342, 4.93, 10.157], [10.207, 0.818, 5.615], [3.209, 9.513, 6.487], [3.592, 3.707, 12.523], [10.102, 8.818, 11.812], [7.815, 3.029, 11.857], [2.888, 1.0, 12.67], [9.014, 1.15, 9.515], [2.65, 5.409, 5.689], [6.499, 6.269, 8.659], [6.27, 2.18, 10.019], [4.184, 0.282, 6.111], [2.167, 3.931, 6.23], [0.973, 5.746, 9.734], [8.343, 9.506, 8.128], [10.048, 2.59, 7.563], [7.67, 6.806, 9.651], [5.431, 1.879, 12.494], [9.527, 10.202, 9.025], [7.831, 5.688, 10.83], [0.786, 3.398, 5.527], [3.352, 5.12, 11.779], [2.352, 10.02, 12.218], [9.976, 9.358, 10.305], [4.276, 8.171, 10.284], [0.542, 5.804, 11.294], [2.064, 4.099, 7.865], [3.645, 9.5, 9.592], [3.289, 8.751, 12.651], [1.741, 9.798, 5.891], [8.556, 4.234, 11.025], [8.673, 8.107, 7.333], [3.147, 9.31, 8.089], [9.987, 4.636, 11.704], [0.763, 9.693, 12.577], [7.241, 9.126, 11.736], [3.262, 2.797, 5.826], [2.335, 5.307, 8.935], [7.326, 8.22, 10.376], [7.206, 0.251, 11.57], [6.746, 1.814, 11.533], [8.65, 8.91, 12.534], [0.245, 10.005, 6.425], [4.02, 2.789, 24.582], [5.148, 2.682, 21.033], [2.598, 2.713, 20.456], [1.579, 2.788, 24.643], [9.121, 1.053, 20.529], [2.728, 4.538, 24.217], [9.228, 8.037, 22.628], [8.903, 1.155, 17.005], [0.14, 6.287, 23.118], [9.269, 9.793, 24.579], [2.814, 4.915, 18.154], [1.096, 9.641, 17.142], [7.632, 1.101, 18.867], [7.987, 9.702, 20.627], [2.692, 0.482, 18.566], [9.268, 2.792, 24.581], [6.827, 2.79, 24.636], [2.727, 1.037, 24.216], [6.508, 1.04, 22.818], [4.437, 5.711, 14.748], [7.974, 4.539, 24.21], [3.709, 1.092, 20.379], [1.579, 9.786, 24.641], [0.142, 2.789, 23.113], [9.231, 1.046, 22.625], [6.473, 6.307, 19.0], [6.584, 2.869, 19.59], [5.172, 9.961, 20.754], [4.994, 1.794, 18.757], [5.044, 6.348, 20.967], [2.728, 8.036, 24.219], [0.077, 4.982, 18.86], [3.187, 9.766, 16.727], [5.39, 6.29, 23.108], [6.504, 4.54, 22.819], [7.975, 8.039, 24.211], [0.216, 8.124, 19.156], [8.642, 7.71, 16.579], [3.98, 1.04, 22.631], [8.192, 4.019, 18.863], [6.828, 6.29, 24.634], [4.021, 9.792, 24.588], [9.154, 7.936, 20.493], [3.979, 8.044, 22.632], [1.552, 6.624, 18.349], [7.977, 1.04, 24.208], [1.256, 1.039, 22.827], [0.143, 9.787, 23.112], [5.347, 10.152, 17.518], [9.369, 4.48, 20.548], [10.324, 6.278, 21.091], [5.39, 2.789, 23.11], [7.93, 6.269, 20.38], [2.299, 6.641, 16.369], [10.38, 2.758, 20.962], [1.254, 4.54, 22.831], [1.581, 6.287, 24.649], [4.024, 6.29, 24.585], [4.741, 3.404, 16.547], [6.829, 9.79, 24.636], [7.904, 2.726, 21.013], [10.492, 9.898, 20.955], [9.225, 4.545, 22.626], [3.977, 4.544, 22.629], [9.269, 6.289, 24.59], [5.56, 4.536, 19.14], [1.256, 8.034, 22.83], [6.511, 9.677, 19.19], [5.39, 9.79, 23.113], [3.8, 8.043, 20.458], [9.018, 9.642, 16.695], [6.506, 8.041, 22.82], [9.363, 4.718, 17.371], [3.542, 4.853, 16.371], [2.542, 9.803, 20.724], [7.785, 5.902, 17.313], [0.797, 5.986, 14.906], [1.188, 9.869, 19.252], [5.38, 7.105, 15.551], [5.102, 6.291, 17.177], [10.101, 8.034, 14.912], [2.486, 6.506, 20.23], [9.656, 4.912, 15.371], [2.73, 8.394, 18.529], [10.032, 0.924, 15.249], [7.062, 1.604, 16.258], [0.317, 9.762, 15.405], [5.888, 8.544, 12.447], [5.28, 1.545, 16.849], [2.094, 9.786, 14.905], [1.844, 5.589, 12.271], [5.361, 7.99, 19.15], [7.167, 7.576, 15.24], [3.591, 4.519, 20.374], [4.344, 8.578, 15.563], [9.726, 2.927, 17.06], [10.248, 0.672, 18.797], [3.854, 0.959, 15.855], [2.103, 4.259, 15.38]]}, "structure_after_r2SCAN": {"cell_angstrom": [10.5, 10.5, 30.0], "elements": "O O O O O Si Si O O O O O O O Si O O Si O O O Si Si Si Si O O Si O O O Si O Si O O O O O O O Si O O O Si O Si O O Si Si O O Si O Si O O Si Si O O O Si O Si O O Si O Si O O O O Hf Hf O Hf Hf O O O O O O O O Hf O O Hf Hf O Hf O Hf Hf O O O Hf O Hf Hf O Hf O Hf O O O O Hf O Hf Hf O Hf O Hf O Hf O O O O O O O O O O O O O O O Hf Hf Hf O O Ta Ta O O Ce Ta Ta O O O O O O O Ta O Ta O O O O Ce O O O O O", "tags": "000100001100000111100001011101001111100100100110101111101101001110011110211212212211111222212122211111211222112122121222111211122212112221212112111111111111111111111111111", "positions_angstrom": [[8.595, 2.858, 5.351], [7.49, 2.323, 7.661], [4.572, 2.184, 7.945], [4.405, 6.314, 12.114], [8.938, 7.068, 8.602], [7.246, 3.088, 6.252], [4.482, 1.883, 6.356], [7.182, 4.684, 6.535], [8.235, 8.236, 18.568], [4.905, 0.042, 9.487], [0.291, 10.341, 8.015], [3.583, 8.041, 5.899], [9.866, 8.601, 6.309], [5.073, 6.066, 6.463], [10.054, 2.414, 5.953], [10.753, 6.651, 17.093], [10.537, 7.266, 11.726], [4.882, 1.656, 9.421], [3.746, 2.151, 10.457], [5.875, 2.416, 5.672], [7.478, 7.368, 6.501], [3.532, 6.531, 6.503], [8.811, 2.454, 8.583], [4.518, 7.918, 11.884], [6.568, 6.095, 7.038], [8.816, 3.756, 9.502], [2.492, 9.99, 10.572], [3.907, 2.163, 12.082], [2.935, 6.519, 8.024], [3.361, 4.922, 10.134], [10.207, 0.818, 5.615], [3.209, 9.513, 6.487], [3.615, 3.705, 12.503], [10.145, 8.832, 11.82], [7.847, 3.022, 11.841], [2.926, 0.999, 12.656], [9.013, 1.15, 9.507], [2.65, 5.409, 5.689], [6.499, 6.269, 8.659], [6.302, 2.16, 10.01], [4.184, 0.282, 6.111], [2.167, 3.931, 6.23], [0.983, 5.752, 9.731], [8.343, 9.506, 8.128], [10.048, 2.59, 7.563], [7.674, 6.804, 9.653], [5.463, 1.882, 12.477], [9.527, 10.202, 9.025], [7.839, 5.685, 10.824], [0.786, 3.398, 5.527], [3.382, 5.11, 11.753], [2.41, 10.011, 12.226], [9.995, 9.387, 10.316], [4.326, 8.162, 10.28], [0.562, 5.813, 11.296], [2.064, 4.099, 7.865], [3.681, 9.486, 9.589], [3.328, 8.723, 12.636], [1.741, 9.798, 5.891], [8.576, 4.237, 11.018], [8.673, 8.107, 7.333], [3.147, 9.31, 8.089], [10.01, 4.642, 11.678], [0.822, 9.692, 12.583], [7.281, 9.117, 11.746], [3.262, 2.797, 5.826], [2.335, 5.307, 8.935], [7.353, 8.22, 10.377], [7.234, 0.239, 11.573], [6.78, 1.804, 11.528], [8.692, 8.901, 12.538], [0.245, 10.005, 6.425], [4.487, 2.883, 24.598], [5.591, 2.77, 21.043], [3.048, 2.787, 20.469], [2.046, 2.882, 24.658], [9.575, 1.155, 20.551], [3.195, 4.632, 24.232], [9.695, 8.131, 22.644], [9.304, 1.248, 17.027], [0.607, 6.381, 23.134], [9.736, 9.887, 24.594], [3.239, 4.993, 18.197], [1.497, 9.728, 17.147], [8.074, 1.184, 18.881], [8.436, 9.794, 20.648], [3.116, 0.577, 18.56], [9.735, 2.886, 24.596], [7.294, 2.884, 24.651], [3.194, 1.131, 24.232], [6.975, 1.134, 22.833], [4.876, 5.756, 14.795], [8.441, 4.633, 24.225], [4.156, 1.18, 20.396], [2.046, 9.88, 24.657], [0.608, 2.883, 23.128], [9.698, 1.14, 22.64], [6.867, 6.424, 19.086], [7.033, 2.947, 19.612], [5.624, 10.059, 20.782], [5.45, 1.852, 18.783], [5.522, 6.449, 20.953], [3.194, 8.13, 24.234], [0.532, 5.046, 18.875], [3.57, 9.837, 16.721], [5.856, 6.384, 23.124], [6.971, 4.634, 22.834], [8.442, 8.133, 24.226], [0.647, 8.221, 19.174], [9.046, 7.772, 16.641], [4.447, 1.134, 22.646], [8.671, 4.047, 18.887], [7.295, 6.384, 24.649], [4.488, 9.886, 24.603], [9.598, 8.013, 20.52], [4.446, 8.138, 22.647], [1.985, 6.713, 18.403], [8.444, 1.134, 24.223], [1.723, 1.133, 22.842], [0.61, 9.881, 23.127], [5.747, 10.215, 17.53], [9.823, 4.564, 20.575], [10.783, 6.37, 21.09], [5.857, 2.883, 23.125], [8.383, 6.34, 20.395], [2.722, 6.731, 16.412], [10.833, 2.848, 20.969], [1.721, 4.634, 22.846], [2.047, 6.381, 24.664], [4.49, 6.384, 24.6], [5.124, 3.45, 16.594], [7.295, 9.884, 24.652], [8.34, 2.806, 21.046], [10.955, 10.005, 20.962], [9.692, 4.64, 22.641], [4.444, 4.638, 22.644], [9.736, 6.383, 24.605], [6.024, 4.618, 19.159], [1.723, 8.128, 22.845], [6.955, 9.78, 19.228], [5.856, 9.884, 23.128], [4.233, 8.155, 20.485], [9.434, 9.718, 16.756], [6.972, 8.135, 22.835], [9.786, 4.795, 17.417], [3.964, 4.912, 16.426], [2.987, 9.895, 20.734], [8.204, 5.969, 17.384], [1.216, 6.098, 14.964], [1.614, 9.973, 19.262], [5.77, 7.178, 15.602], [5.483, 6.396, 17.239], [10.447, 8.097, 14.943], [2.95, 6.605, 20.255], [10.026, 5.091, 15.396], [3.146, 8.49, 18.536], [10.383, 0.992, 15.24], [7.466, 1.658, 16.255], [0.661, 9.834, 15.434], [5.938, 8.508, 12.454], [5.69, 1.575, 16.866], [2.423, 9.844, 14.882], [1.881, 5.594, 12.244], [5.78, 8.118, 19.172], [7.556, 7.666, 15.321], [4.051, 4.596, 20.403], [4.705, 8.635, 15.552], [10.132, 3.021, 16.997], [10.684, 0.783, 18.802], [4.281, 1.002, 15.832], [2.511, 4.358, 15.418]]}, "run_times": ["melt and quench of 2 cells with the learned potential PET-MAD, 64 runs (171 atoms): 2,213 to 5,624 s each on 4 vCPUs (AMD EPYC, Intel Xeon).", "r²SCAN relaxation, 128 runs (171 atoms): 453 to 12,162 s each on 16 vCPUs (AMD EPYC, Intel Xeon).", "HSE06 single point, 4 runs (171 atoms): 829 to 1,451 s each on 16 vCPUs (Intel Xeon)."]}